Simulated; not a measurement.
{"material": "amorphous SiO₂/largely crystalline HfO₂ with an oxide layer of 75% Ge and 25% Ce", "family": "dipole layers between amorphous silica and largely crystalline hafnia", "design": {"dopant": "Ge", "codopant": "Ce", "share": 25}, "added_cations_1e14_per_cm2": {"Ce": 1.81, "Ge": 5.44}, "method": "Learned potentials made this structure. NEP89 quenched the two films, and PET-MAD relaxed them, and then, with every mass set to 25 u, melted the middle of the stack at 5000 K, held it at 3200 K for 4.5 ps, cooled it to 1400 K in 9 ps and then to 100 K, and relaxed it. r²SCAN at 500 eV (PAW, Γ point, dipole correction) then relaxed it for up to 12 steps, towards 0.12 eV/Å. Atoms tagged 0 stayed where the potentials put them, and those tagged 2 moved as one body. The undoped stacks' and crystalline oxides' values were calculated beforehand in the DFT code, with the same PAW files. A threshold shift is the vacuum step of a blank, which is the same stack with a layer of HfO₂, less this stack's.", "check_against_measurements": "This method missed its check: for six elements, differences between mean shifts were 0.32 V off, where 0.25 was allowed and predicting no change gives 0.44. That supports a large change's direction, and not its size. The other quantities are unchecked. No measured shift was compared for Ce. No measured shift was compared for Ge.", "limits": "There is no silicon channel, gate metal or fixed charge, and the layer was put at the interface by hand. The potentials have no explicit long-range electrostatics. PET-MAD's energies favour large dipoles more than r²SCAN's do, so it probably exaggerates differences between layers. The slab's free faces can set its gap. The melt's height is fixed by an assumed volume for each oxide, which the added thickness mostly repeats.", "note": "This is one small glass. Its step scatters from glass to glass by 0.6 to 1.2 V, depending on the layer, so only the mean of many is a prediction. A state's shares are as the DFT code divides it among the atoms, and another division would give other shares.", "zero_of_the_shifts": "The blank only adds HfO₂ to HfO₂, which should shift nothing, yet its vacuum step lies 0.26 ± 0.05 V from that of the stack with no layer, for an unknown cause. So the zero of these shifts is unsure by about that much, and those from the blank were mostly more negative than the measured ones.", "threshold_shift_of_all_cells_V": {"mean": -0.281, "standard_error": 0.07, "cells": 121, "mean_from_the_stack_with_no_layer": -0.006}, "r2SCAN": {"vacuum_step_hafnia_less_silica_eV": -1.275, "slab_gap_eV": 1.502, "highest_filled_state_shares": {"O": 0.96, "Si": 0.0, "Hf": 0.04, "Ge": 0.0, "Ce": 0.0}, "lowest_empty_state_shares": {"O": 0.04, "Si": 0.0, "Hf": 0.0, "Ge": 0.0, "Ce": 0.96}, "threshold_shift_V": -0.728, "largest_force_left_eV_per_angstrom": 0.116, "dopants": {"Ce": {"effective_coordination_number": 5.46, "oxygen_bond_angstrom": 2.243, "share_of_its_oxygens_on_Si": 0.36, "share_of_its_oxygens_on_Hf": 0.64}, "Ge": {"effective_coordination_number": 4.31, "oxygen_bond_angstrom": 1.778, "share_of_its_oxygens_on_Si": 0.38, "share_of_its_oxygens_on_Hf": 0.58}}, "Si_O_Si_bridges": 38, "oxygens_on_one_Si": 21, "O_O_bonds": 0}, "structure_from_the_learned_potentials": {"cell_angstrom": [10.5, 10.5, 30.0], "elements": "O O Si O Si Si Si O O O O Si O O O O O O O Si O Si O Si O Si Si O O Si O Si O O O O O Si O O Si O Si Si O O Si O O O O Si Si O O O Si O Si O O O O O O O O Si O Si Si O Hf O O Hf O Hf O O Hf O Hf O O O O O Hf Hf O O Hf O O O O Hf O O Hf O O O O O O O Hf Hf O O O O Hf O Hf O Hf Hf O O Hf Hf Hf O O Hf O O Hf O Hf O O O O Hf O Hf O O O O Ge O O O O O Ce O O Ge O Ge O O Ce O O O O Ge O Ge Ge O", "tags": "011100011011011010010101011011011011110001000101111110110001100010011101221111111222212112211211212112111122122121222221122211212222211122112121111111111111111111111111", "positions_angstrom": [[1.367, 3.552, 9.273], [2.103, 1.533, 10.912], [6.85, 4.984, 9.832], [0.066, 7.062, 14.187], [2.68, 0.043, 7.478], [1.785, 3.06, 7.777], [7.221, 2.867, 6.162], [4.361, 0.616, 15.018], [6.456, 6.165, 10.981], [1.906, 1.447, 7.71], [7.06, 8.829, 11.476], [6.686, 7.384, 12.056], [5.672, 4.278, 8.865], [3.239, 8.862, 19.095], [9.7, 5.279, 12.463], [3.459, 10.0, 8.824], [4.224, 5.371, 12.542], [0.466, 3.497, 6.852], [2.461, 7.602, 8.804], [5.698, 0.726, 15.933], [6.526, 1.433, 5.76], [2.592, 5.241, 12.58], [8.234, 2.994, 7.514], [7.622, 10.171, 10.755], [9.153, 5.465, 6.784], [10.034, 3.66, 15.713], [9.063, 0.22, 19.713], [6.089, 9.77, 6.994], [7.003, 1.101, 11.242], [7.168, 2.65, 11.745], [8.081, 5.749, 9.102], [10.479, 9.315, 11.101], [1.095, 9.962, 12.081], [5.876, 3.805, 6.375], [6.285, 6.017, 19.433], [7.475, 7.004, 13.432], [2.052, 1.411, 13.642], [2.242, 0.597, 12.228], [10.291, 7.312, 8.097], [7.688, 7.738, 7.572], [4.943, 3.433, 7.685], [7.856, 5.609, 17.378], [8.811, 6.591, 7.905], [9.366, 3.856, 6.632], [3.839, 0.305, 6.33], [3.778, 8.135, 10.911], [5.399, 0.698, 6.727], [3.738, 10.443, 12.253], [10.495, 2.978, 11.49], [2.391, 3.923, 11.697], [4.465, 7.194, 15.435], [1.445, 3.008, 10.796], [9.762, 3.668, 12.76], [5.242, 8.067, 8.784], [7.478, 3.681, 10.542], [2.807, 2.44, 16.423], [3.756, 8.474, 9.356], [8.5, 3.417, 5.242], [6.584, 8.789, 8.162], [6.063, 5.115, 14.367], [1.212, 10.332, 16.966], [1.533, 9.385, 7.181], [3.312, 3.668, 7.475], [7.314, 9.8, 9.211], [5.804, 3.176, 12.43], [0.505, 9.265, 9.574], [5.182, 1.82, 7.917], [0.095, 6.651, 12.603], [8.348, 2.883, 12.826], [5.085, 4.255, 13.389], [1.046, 8.33, 8.36], [6.344, 2.172, 15.956], [8.406, 9.589, 23.224], [4.908, 0.524, 24.751], [1.587, 6.37, 11.959], [1.272, 1.616, 17.84], [1.345, 9.106, 21.19], [7.251, 9.299, 17.208], [8.274, 6.953, 20.792], [4.989, 9.382, 21.109], [3.24, 2.766, 20.374], [10.154, 5.457, 22.942], [1.402, 4.338, 23.228], [3.156, 0.201, 22.939], [3.155, 5.448, 22.933], [4.356, 3.771, 18.925], [10.156, 0.206, 22.931], [8.153, 0.177, 18.377], [1.081, 5.652, 18.509], [6.656, 6.924, 24.324], [1.404, 0.523, 24.752], [10.444, 1.318, 19.457], [6.824, 3.877, 16.791], [1.402, 2.965, 24.702], [1.135, 7.525, 17.259], [0.037, 3.439, 14.171], [4.901, 2.966, 24.706], [10.067, 2.976, 20.633], [3.154, 2.922, 22.746], [10.021, 7.855, 11.666], [6.708, 2.682, 20.581], [8.403, 5.776, 24.758], [5.099, 1.533, 20.416], [1.459, 3.57, 21.098], [10.201, 9.399, 19.125], [8.341, 4.125, 21.093], [10.155, 8.179, 22.745], [6.655, 8.178, 22.741], [6.398, 7.817, 20.663], [10.156, 6.927, 24.33], [4.905, 5.775, 24.747], [4.706, 6.796, 21.111], [10.156, 2.93, 22.744], [10.074, 4.315, 19.172], [3.156, 6.921, 24.32], [3.155, 8.174, 22.737], [10.157, 1.673, 24.326], [6.657, 0.205, 22.934], [6.656, 1.671, 24.329], [4.563, 10.27, 19.297], [9.768, 6.779, 18.759], [8.407, 0.523, 24.752], [1.405, 9.588, 23.223], [3.156, 1.671, 24.33], [10.1, 7.973, 20.605], [4.98, 4.469, 16.64], [8.405, 8.218, 24.697], [2.845, 7.77, 20.661], [4.905, 8.216, 24.695], [8.407, 2.965, 24.699], [4.905, 4.333, 23.227], [6.656, 5.452, 22.936], [8.406, 4.34, 23.229], [2.873, 1.149, 19.248], [8.646, 9.608, 20.94], [1.984, 3.506, 18.552], [1.408, 8.217, 24.696], [4.907, 9.587, 23.223], [4.958, 4.091, 21.124], [8.315, 5.447, 19.328], [1.408, 5.776, 24.753], [5.386, 0.204, 17.467], [6.65, 2.926, 22.748], [6.228, 8.772, 18.91], [5.984, 6.919, 14.631], [6.792, 10.141, 15.487], [0.097, 5.054, 16.427], [2.538, 5.404, 16.992], [7.018, 7.528, 15.951], [7.177, 3.485, 18.786], [9.044, 6.555, 15.804], [8.38, 1.555, 20.608], [9.192, 10.286, 11.08], [4.703, 5.408, 19.879], [9.205, 8.732, 16.657], [3.456, 3.963, 17.334], [1.115, 6.639, 20.424], [8.465, 4.042, 15.529], [2.389, 6.948, 15.354], [10.416, 2.424, 16.652], [3.117, 6.001, 19.409], [4.046, 3.368, 14.23], [2.203, 5.23, 14.14], [3.278, 1.941, 14.756], [2.657, 8.315, 13.706], [3.817, 8.716, 12.538], [0.236, 9.009, 17.487], [5.323, 7.835, 12.986]]}, "structure_after_r2SCAN": {"cell_angstrom": [10.5, 10.5, 30.0], "elements": "O O Si O Si Si Si O O O O Si O O O O O O O Si O Si O Si O Si Si O O Si O Si O O O O O Si O O Si O Si Si O O Si O O O O Si Si O O O Si O Si O O O O O O O O Si O Si Si O Hf O O Hf O Hf O O Hf O Hf O O O O O Hf Hf O O Hf O O O O Hf O O Hf O O O O O O O Hf Hf O O O O Hf O Hf O Hf Hf O O Hf Hf Hf O O Hf O O Hf O Hf O O O O Hf O Hf O O O O Ge O O O O O Ce O O Ge O Ge O O Ce O O O O Ge O Ge Ge O", "tags": "011100011011011010010101011011011011110001000101111110110001100010011101221111111222212112211211212112111122122121222221122211212222211122112121111111111111111111111111", "positions_angstrom": [[1.367, 3.552, 9.273], [1.991, 1.405, 10.865], [6.852, 4.961, 9.822], [-0.023, 6.896, 14.17], [2.68, 0.043, 7.478], [1.785, 3.06, 7.777], [7.221, 2.867, 6.162], [4.24, 0.294, 14.914], [6.392, 6.108, 10.957], [1.906, 1.447, 7.71], [6.977, 8.756, 11.477], [6.604, 7.308, 12.052], [5.672, 4.278, 8.865], [3.066, 8.459, 19.036], [9.584, 5.162, 12.468], [3.459, 10.0, 8.824], [4.137, 5.251, 12.593], [0.466, 3.497, 6.852], [2.461, 7.602, 8.804], [5.543, 0.358, 15.887], [6.526, 1.433, 5.76], [2.51, 5.074, 12.584], [8.234, 2.994, 7.514], [7.575, 10.096, 10.772], [9.153, 5.465, 6.784], [9.885, 3.341, 15.657], [8.914, -0.196, 19.657], [6.089, 9.77, 6.994], [6.94, 1.026, 11.206], [7.104, 2.579, 11.671], [8.081, 5.749, 9.102], [10.429, 9.207, 11.09], [1.038, 9.813, 12.09], [5.876, 3.805, 6.375], [6.12, 5.602, 19.388], [7.37, 6.838, 13.409], [1.953, 1.285, 13.594], [2.153, 0.477, 12.187], [10.291, 7.312, 8.097], [7.688, 7.738, 7.572], [4.943, 3.433, 7.685], [7.72, 5.267, 17.318], [8.811, 6.591, 7.905], [9.366, 3.856, 6.632], [3.839, 0.305, 6.33], [3.776, 8.078, 10.897], [5.399, 0.698, 6.727], [3.647, 10.326, 12.238], [10.436, 2.919, 11.423], [2.387, 3.757, 11.684], [4.322, 6.958, 15.412], [1.399, 2.91, 10.763], [9.676, 3.54, 12.707], [5.242, 8.067, 8.784], [7.474, 3.636, 10.504], [2.726, 2.103, 16.37], [3.756, 8.474, 9.356], [8.5, 3.417, 5.242], [6.584, 8.789, 8.162], [5.984, 4.914, 14.354], [0.986, 9.961, 16.902], [1.533, 9.385, 7.181], [3.312, 3.668, 7.475], [7.314, 9.8, 9.211], [5.723, 3.095, 12.315], [0.505, 9.265, 9.574], [5.182, 1.82, 7.917], [0.019, 6.516, 12.581], [8.269, 2.756, 12.768], [4.997, 4.078, 13.36], [1.046, 8.33, 8.36], [6.11, 1.831, 16.012], [8.224, 9.106, 23.178], [4.726, 0.042, 24.706], [1.498, 6.18, 11.941], [1.131, 1.24, 17.767], [1.177, 8.667, 21.14], [7.093, 8.933, 17.162], [8.099, 6.536, 20.748], [4.78, 8.921, 21.056], [3.071, 2.352, 20.296], [9.971, 4.974, 22.897], [1.219, 3.855, 23.182], [2.974, -0.282, 22.894], [2.972, 4.965, 22.888], [4.203, 3.369, 18.852], [9.974, -0.277, 22.886], [8.018, -0.215, 18.308], [0.923, 5.249, 18.48], [6.474, 6.441, 24.279], [1.222, 0.04, 24.707], [10.291, 0.922, 19.38], [6.651, 3.545, 16.78], [1.219, 2.482, 24.657], [1.025, 7.165, 17.297], [-0.078, 3.253, 14.118], [4.718, 2.484, 24.66], [9.896, 2.555, 20.577], [2.971, 2.44, 22.7], [9.984, 7.724, 11.615], [6.545, 2.259, 20.532], [8.221, 5.294, 24.713], [4.948, 1.103, 20.323], [1.287, 3.128, 21.04], [10.037, 8.994, 19.091], [8.161, 3.689, 21.046], [9.972, 7.697, 22.7], [6.472, 7.695, 22.696], [6.226, 7.384, 20.612], [9.973, 6.444, 24.285], [4.723, 5.292, 24.702], [4.54, 6.345, 21.076], [9.974, 2.447, 22.699], [9.905, 3.904, 19.131], [2.974, 6.439, 24.275], [2.973, 7.691, 22.692], [9.974, 1.19, 24.28], [6.474, -0.278, 22.889], [6.474, 1.188, 24.284], [4.406, 9.842, 19.239], [9.624, 6.376, 18.753], [8.224, 0.04, 24.706], [1.223, 9.105, 23.178], [2.973, 1.188, 24.285], [9.943, 7.543, 20.56], [4.83, 4.2, 16.601], [8.222, 7.736, 24.652], [2.698, 7.352, 20.607], [4.722, 7.733, 24.65], [8.225, 2.482, 24.654], [4.722, 3.851, 23.182], [6.474, 4.97, 22.89], [8.223, 3.857, 23.184], [2.712, 0.746, 19.163], [8.488, 9.189, 20.886], [1.826, 3.133, 18.499], [1.225, 7.734, 24.651], [4.724, 9.105, 23.178], [4.777, 3.642, 21.07], [8.162, 5.046, 19.28], [1.225, 5.293, 24.708], [5.188, -0.255, 17.374], [6.468, 2.443, 22.703], [6.093, 8.39, 18.877], [5.825, 6.713, 14.579], [6.693, 9.834, 15.436], [-0.117, 4.752, 16.38], [2.343, 5.041, 16.912], [6.851, 7.206, 15.934], [7.024, 3.106, 18.739], [8.831, 6.179, 15.65], [8.214, 1.129, 20.538], [9.139, 10.17, 11.121], [4.54, 4.978, 19.835], [9.045, 8.279, 16.624], [3.31, 3.64, 17.274], [0.968, 6.208, 20.402], [8.295, 3.644, 15.493], [2.25, 6.709, 15.368], [10.324, 2.097, 16.552], [2.968, 5.597, 19.339], [4.013, 3.108, 14.174], [2.082, 5.003, 14.124], [3.226, 1.689, 14.703], [2.563, 8.086, 13.673], [3.715, 8.599, 12.548], [0.064, 8.612, 17.457], [5.242, 7.735, 12.999]]}, "run_times": ["melt and quench of 2 cells with the learned potential PET-MAD, 64 runs (168 atoms): 2,099 to 6,248 s each on 4 vCPUs (AMD EPYC, Intel Xeon).", "r²SCAN relaxation, 127 runs (168 atoms): 336 to 10,335 s each on 16 vCPUs (AMD EPYC, Intel Xeon).", "HSE06 single point, 4 runs (168 atoms): 605 to 1,280 s each on 16 vCPUs (AMD EPYC, Intel Xeon)."]}